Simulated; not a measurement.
{"formula": "BaS3O9", "space_group": "P2_1", "property": "electronic permittivity and Born charges", "method": {"name": "HSE06 perturbation theory, with the ions held, on the structure from r²SCAN", "program": "dft", "known_error": "In our tests of HSE06 on 19 crystals without moments, the electronic permittivity was typically 2% from the measured one, and at worst 35% too low."}, "notes": ["The indices and the reflectance, at normal incidence, hold well below the gap and above the vibrations, and the polarisability is by Clausius and Mossotti's relation. A single permittivity is a mean over directions, and the single index and the reflectance follow from the mean electronic permittivity. The principal indices are listed lowest first, and the birefringence is their spread.", "Tensors have x along a and y in the plane of a and b, and a Born tensor is that of the atom at its site's listed position, with a row for each direction of the field. An element's sites are numbered in the structure's order.", "The structure's stability wasn't tested in HSE06.", "The remaining notes are on the crystal's structure and ground state.", "The gap in r²SCAN is typically 20 to 30% too narrow, by our tests."], "caution": "The crystal's structure or ground state is in some doubt; see the notes after the results.", "values": {"electronic_permittivity": 2.37, "refractive_index": 1.54, "principal_refractive_indices": [1.515, 1.538, 1.562], "birefringence": 0.047, "reflectance_below_the_gap": 0.045, "electronic_polarisability_Å3_per_formula_unit": 15.3, "electronic_permittivity_tensor": [[2.44, 0, 0.02], [0, 2.37, 0], [0.02, 0, 2.3]], "born_charges_e": [{"site": "Ba", "mean": 2.84, "tensor": [[2.92, 0.01, -0.03], [0.31, 2.82, -0.02], [-0.06, 0.05, 2.79]]}, {"site": "S1", "mean": 3.57, "tensor": [[3.67, 0.5, 0.43], [-0.17, 3.43, -0.04], [-0.17, -0.1, 3.6]]}, {"site": "S2", "mean": 3.45, "tensor": [[3.78, 0.2, -0.2], [-0.47, 3.23, 0.34], [0.32, -0.04, 3.35]]}, {"site": "S3", "mean": 1.85, "tensor": [[1.83, -0.4, -0.18], [-0.35, 2.21, 0.11], [-0.04, 0.16, 1.51]]}, {"site": "O1", "mean": -1.57, "tensor": [[-2.7, 0.65, 0.1], [0.62, -1.1, 0.05], [0.01, 0.15, -0.91]]}, {"site": "O2", "mean": -1.32, "tensor": [[-1.06, -0.02, 0.01], [0.09, -0.82, -0.01], [-0.24, 0.14, -2.06]]}, {"site": "O3", "mean": -1.38, "tensor": [[-1.28, 0.19, -0.15], [0.54, -1.97, 0.08], [-0.06, 0.09, -0.88]]}, {"site": "O4", "mean": -0.76, "tensor": [[-0.48, 0.35, -0.04], [0.07, -1.21, 0.39], [0.08, 0.07, -0.59]]}, {"site": "O5", "mean": -1.41, "tensor": [[-1.75, 0.25, 0.73], [0.22, -0.94, -0.22], [0.78, -0.26, -1.55]]}, {"site": "O6", "mean": -1.44, "tensor": [[-1.28, 0.1, -0.51], [0.14, -0.9, 0.3], [-0.38, 0.42, -2.15]]}, {"site": "O7", "mean": -1.4, "tensor": [[-1.11, 0.42, -0.15], [0.39, -2.11, 0.17], [-0.18, 0.2, -0.98]]}, {"site": "O8", "mean": -1.43, "tensor": [[-1.3, -0.41, -0.47], [-0.21, -1.72, -0.36], [-0.42, -0.31, -1.28]]}, {"site": "O9", "mean": -1.0, "tensor": [[-1.22, 0.17, 0.45], [0.51, -0.93, -0.39], [0.35, -0.11, -0.86]]}]}, "structure": {"cell": {"a": 8.088, "b": 7.867, "c": 7.592, "beta": 121.82}, "sites": [["Ba", "2a", 0.2745, 0, 0.3227], ["S", "2a", 0.1066, 0.136, 0.7299], ["S", "2a", 0.2145, 0.5145, 0.2502], ["S", "2a", 0.3748, 0.5221, 0.8743], ["O", "2a", 0.0718, 0.4971, 0.3401], ["O", "2a", 0.0903, 0.5546, 0.0325], ["O", "2a", 0.0181, 0.3013, 0.7036], ["O", "2a", 0.3081, 0.6905, 0.795], ["O", "2a", 0.166, 0.0966, 0.5864], ["O", "2a", 0.2503, 0.0945, 0.944], ["O", "2a", 0.3083, 0.3498, 0.2993], ["O", "2a", 0.3533, 0.6497, 0.3688], ["O", "2a", 0.4278, 0.4149, 0.7565]], "relaxed_in": "r²SCAN", "starting_structure": "a calculated one from the Alexandria database"}, "ground_state": {"method": "r²SCAN", "program": "dft", "energy_above_hull_meV_per_atom": 3, "magnetic_order": "none"}, "notes_on_the_results": {"notes": ["The remaining notes are on the crystal's structure and ground state.", "The crystal's relaxation moved far from the starting structure."]}, "run_times": {"this_property": ["HSE06 single point (26 atoms, 8 k-points): 23 s on 16 vCPUs (AMD EPYC).", "HSE06 DFPT permittivity and Born charges with their ground state (26 atoms, 8 k-points): 7.3 min on 16 vCPUs (AMD EPYC).", "Together these used 2.0 vCPU-hours."]}}